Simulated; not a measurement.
{"material": "amorphous SiO₂/largely crystalline HfO₂ with an oxide layer of 50% Ca and 50% Sr", "family": "dipole layers between amorphous silica and largely crystalline hafnia", "design": {"dopant": "Sr", "codopant": "Ca", "share": 50}, "added_cations_1e14_per_cm2": {"Ca": 3.63, "Sr": 3.63}, "method": "Learned potentials made this structure. NEP89 quenched the two films, and PET-MAD relaxed them, and then, with every mass set to 25 u, melted the middle of the stack at 5000 K, held it at 3200 K for 4.5 ps, cooled it to 1400 K in 9 ps and then to 100 K, and relaxed it. r²SCAN at 500 eV (PAW, Γ point, dipole correction) then relaxed it for up to 12 steps, towards 0.12 eV/Å. Atoms tagged 0 stayed where the potentials put them, and those tagged 2 moved as one body. The undoped stacks' and crystalline oxides' values were calculated beforehand in the DFT code, with the same PAW files. A threshold shift is the vacuum step of a blank, which is the same stack with a layer of HfO₂, less this stack's.", "check_against_measurements": "This method missed its check: for six elements, differences between mean shifts were 0.32 V off, where 0.25 was allowed and predicting no change gives 0.44. That supports a large change's direction, and not its size. The other quantities are unchecked. No measured shift was compared for Ca. Measured with Sr alone, in other stacks: the most negative of five caps of unknown dose (Kirsch et al., Applied Physics Letters, 2008), whose shifts were 0.25 to 0.6 V in size (Sivasubramani et al., VLSI Symposium 2007).", "limits": "There is no silicon channel, gate metal or fixed charge, and the layer was put at the interface by hand. The potentials have no explicit long-range electrostatics. PET-MAD's energies favour large dipoles more than r²SCAN's do, so it probably exaggerates differences between layers. The slab's free faces can set its gap. The melt's height is fixed by an assumed volume for each oxide, which the added thickness mostly repeats.", "note": "This is one small glass. Its step scatters from glass to glass by 0.6 to 1.2 V, depending on the layer, so only the mean of many is a prediction. A state's shares are as the DFT code divides it among the atoms, and another division would give other shares.", "zero_of_the_shifts": "The blank only adds HfO₂ to HfO₂, which should shift nothing, yet its vacuum step lies 0.26 ± 0.05 V from that of the stack with no layer, for an unknown cause. So the zero of these shifts is unsure by about that much, and those from the blank were mostly more negative than the measured ones.", "threshold_shift_of_all_cells_V": {"mean": -1.178, "standard_error": 0.075, "cells": 127, "mean_from_the_stack_with_no_layer": -0.917}, "r2SCAN": {"vacuum_step_hafnia_less_silica_eV": -0.799, "slab_gap_eV": 4.023, "highest_filled_state_shares": {"O": 0.95, "Si": 0.03, "Hf": 0.0, "Ca": 0.02, "Sr": 0.0}, "lowest_empty_state_shares": {"O": 0.6, "Si": 0.24, "Hf": 0.09, "Ca": 0.03, "Sr": 0.03}, "threshold_shift_V": 0.031, "largest_force_left_eV_per_angstrom": 0.112, "dopants": {"Ca": {"effective_coordination_number": 4.66, "oxygen_bond_angstrom": 2.346, "share_of_its_oxygens_on_Si": 0.62, "share_of_its_oxygens_on_Hf": 0.62}, "Sr": {"effective_coordination_number": 5.39, "oxygen_bond_angstrom": 2.545, "share_of_its_oxygens_on_Si": 0.76, "share_of_its_oxygens_on_Hf": 0.43}}, "Si_O_Si_bridges": 38, "oxygens_on_one_Si": 21, "O_O_bonds": 0}, "structure_from_the_learned_potentials": {"cell_angstrom": [10.5, 10.5, 29.0], "elements": "O Si Si O O Si Si O O Si O O O O O O Si Si O O O O O Si O O O O O Si O O Si Si Si O O O O O Si O Si O O Si O Si O O O O O O Si Si Si O Si O Si O O O O O Si Si Si O O O O O Hf O O O O O Hf O Hf O Hf O O O O Hf O O O O O Hf O Hf Hf O Hf O O Hf Hf O O O O Hf O O Hf O O Hf Hf O Hf Hf O Hf Hf O O O Hf O O O O Hf O Hf O O Hf Hf O O O O O O O Ca O Ca Ca Sr O O Sr O Sr Sr Ca O O O", "tags": "1000100101101101111100110000111110100111001011001001100111001011001001112222122121212212112222211222212112121122122112121111112121122112221111111111111111111111", "positions_angstrom": [[1.147, 5.41, 9.704], [0.858, 0.258, 6.64], [0.683, 7.931, 6.293], [0.767, 7.976, 7.923], [7.934, 3.408, 11.345], [5.648, 7.048, 6.547], [1.409, 3.101, 6.706], [6.588, 10.205, 14.672], [6.904, 7.275, 5.495], [1.78, 2.522, 12.259], [1.874, 3.14, 10.787], [8.52, 2.298, 8.168], [2.688, 1.201, 12.469], [0.273, 2.023, 12.554], [2.857, 6.079, 8.012], [10.255, 10.382, 14.042], [4.116, 8.728, 19.152], [4.366, 1.229, 12.607], [0.375, 7.999, 15.399], [1.855, 8.117, 9.96], [10.346, 3.455, 6.447], [1.143, 9.414, 5.758], [2.311, 3.655, 13.291], [0.722, 9.054, 14.16], [4.306, 6.373, 5.891], [8.108, 4.556, 6.946], [7.948, 8.412, 7.579], [8.141, 2.042, 5.695], [8.45, 1.191, 10.322], [8.351, 2.817, 9.771], [8.586, 8.036, 14.266], [8.733, 6.778, 12.174], [5.675, 9.291, 13.691], [8.178, 8.204, 5.959], [8.439, 10.099, 10.308], [1.36, 10.481, 8.163], [1.685, 6.778, 5.765], [9.898, 3.527, 9.82], [7.052, 9.504, 9.602], [3.546, 10.19, 19.231], [8.206, 0.493, 6.248], [6.148, 6.028, 7.695], [8.084, 3.506, 12.954], [6.993, 0.261, 7.343], [3.213, 6.086, 14.145], [9.978, 1.489, 13.87], [1.627, 2.932, 8.293], [8.802, 3.104, 6.772], [9.94, 9.424, 9.737], [5.395, 8.51, 7.276], [6.852, 3.969, 9.198], [0.63, 7.922, 12.948], [3.561, 6.233, 10.637], [9.749, 0.4, 6.763], [2.838, 5.842, 6.418], [0.963, 3.724, 9.593], [8.072, 8.159, 12.721], [8.482, 9.442, 11.804], [6.639, 9.308, 8.012], [1.596, 1.596, 6.072], [2.414, 4.748, 14.517], [2.412, 4.269, 6.133], [4.709, 10.063, 12.64], [4.985, 2.009, 11.399], [9.667, 7.594, 5.769], [8.064, 9.692, 5.254], [2.453, 6.46, 9.539], [0.899, 9.18, 9.014], [7.376, 5.182, 8.264], [8.345, 6.1, 9.096], [6.667, 3.976, 13.566], [4.624, 1.773, 14.086], [4.541, 6.569, 21.935], [4.21, 8.318, 23.746], [3.062, 10.069, 23.32], [7.019, 4.819, 23.7], [4.338, 0.34, 16.551], [9.464, 8.322, 23.743], [7.062, 10.072, 21.74], [0.876, 5.156, 14.897], [0.398, 1.319, 22.213], [2.468, 6.108, 17.45], [5.655, 4.818, 22.221], [0.431, 8.149, 20.121], [3.065, 3.068, 23.317], [1.767, 4.824, 23.696], [3.076, 3.914, 15.763], [7.068, 6.563, 21.738], [5.306, 2.999, 17.696], [7.102, 10.188, 19.655], [4.538, 3.069, 21.927], [4.536, 10.072, 21.935], [9.789, 6.572, 21.93], [1.766, 1.319, 23.686], [9.463, 4.824, 23.746], [10.211, 10.037, 19.441], [5.625, 8.446, 19.919], [8.318, 6.569, 23.323], [5.653, 1.321, 22.225], [9.461, 1.315, 23.741], [8.316, 3.07, 23.328], [5.243, 5.662, 17.371], [1.813, 3.073, 21.734], [1.258, 3.095, 19.402], [9.338, 7.915, 16.756], [7.068, 3.07, 21.742], [5.789, 1.274, 20.035], [9.789, 3.073, 21.938], [0.67, 1.26, 20.01], [5.835, 9.353, 16.44], [9.782, 10.069, 21.925], [7.022, 8.319, 23.692], [9.932, 6.401, 13.947], [1.813, 10.066, 21.733], [1.817, 6.568, 21.733], [9.829, 3.957, 16.097], [1.723, 6.393, 19.267], [4.207, 1.324, 23.746], [5.979, 6.42, 19.017], [3.065, 6.568, 23.321], [2.775, 2.377, 18.197], [4.505, 1.245, 18.311], [3.694, 4.353, 17.638], [5.561, 4.877, 20.049], [0.212, 5.051, 20.106], [8.65, 0.804, 19.526], [0.404, 4.823, 22.219], [8.427, 1.977, 13.621], [1.769, 8.321, 23.69], [7.807, 5.718, 18.9], [10.282, 6.791, 18.14], [8.316, 10.068, 23.322], [7.019, 1.323, 23.701], [9.234, 6.705, 19.846], [4.542, 8.279, 17.631], [4.209, 4.815, 23.741], [0.402, 8.323, 22.215], [5.651, 8.32, 22.221], [8.444, 8.569, 19.623], [7.968, 3.529, 16.305], [2.69, 4.592, 19.439], [10.121, 9.6, 17.556], [0.138, 3.529, 17.84], [3.253, 7.54, 19.727], [0.064, 2.245, 15.177], [7.075, 3.224, 19.276], [4.876, 8.376, 14.793], [9.817, 6.863, 10.214], [2.923, 7.652, 15.889], [2.577, 1.364, 15.314], [9.124, 5.992, 15.794], [7.314, 8.009, 16.897], [5.423, 4.242, 11.193], [2.243, 9.452, 14.423], [3.146, 7.899, 12.428], [6.722, 5.631, 15.442], [6.49, 2.071, 15.221], [6.441, 8.171, 12.767], [6.47, 0.163, 17.819], [9.26, 4.485, 13.537]]}, "structure_after_r2SCAN": {"cell_angstrom": [10.5, 10.5, 29.0], "elements": "O Si Si O O Si Si O O Si O O O O O O Si Si O O O O O Si O O O O O Si O O Si Si Si O O O O O Si O Si O O Si O Si O O O O O O Si Si Si O Si O Si O O O O O Si Si Si O O O O O Hf O O O O O Hf O Hf O Hf O O O O Hf O O O O O Hf O Hf Hf O Hf O O Hf Hf O O O O Hf O O Hf O O Hf Hf O Hf Hf O Hf Hf O O O Hf O O O O Hf O Hf O O Hf Hf O O O O O O O Ca O Ca Ca Sr O O Sr O Sr Sr Ca O O O", "tags": "1000100101101101111100110000111110100111001011001001100111001011001001112222122121212212112222211222212112121122122112121111112121122112221111111111111111111111", "positions_angstrom": [[1.092, 5.422, 9.665], [0.858, 0.258, 6.64], [0.683, 7.931, 6.293], [0.767, 7.976, 7.923], [7.843, 3.371, 11.326], [5.648, 7.048, 6.547], [1.409, 3.101, 6.706], [6.391, 10.185, 14.634], [6.904, 7.275, 5.495], [1.635, 2.472, 12.212], [1.788, 3.172, 10.786], [8.52, 2.298, 8.168], [2.547, 1.144, 12.343], [0.129, 1.965, 12.496], [2.857, 6.079, 8.012], [10.109, 10.336, 13.98], [3.763, 8.744, 19.057], [4.225, 1.19, 12.478], [0.217, 7.978, 15.351], [1.84, 8.107, 9.961], [10.346, 3.455, 6.447], [1.143, 9.414, 5.758], [2.145, 3.546, 13.31], [0.562, 8.998, 14.084], [4.306, 6.373, 5.891], [8.108, 4.556, 6.946], [7.948, 8.412, 7.579], [8.141, 2.042, 5.695], [8.411, 1.183, 10.308], [8.305, 2.818, 9.763], [8.449, 8.052, 14.251], [8.557, 6.743, 12.17], [5.511, 9.276, 13.622], [8.178, 8.204, 5.959], [8.414, 10.094, 10.299], [1.36, 10.481, 8.163], [1.685, 6.778, 5.765], [9.849, 3.541, 9.82], [7.024, 9.494, 9.599], [3.199, 10.207, 19.095], [8.206, 0.493, 6.248], [6.148, 6.028, 7.695], [7.932, 3.45, 12.932], [6.993, 0.261, 7.343], [3.041, 6.012, 14.093], [9.816, 1.438, 13.81], [1.627, 2.932, 8.293], [8.802, 3.104, 6.772], [9.927, 9.427, 9.734], [5.395, 8.51, 7.276], [6.852, 3.969, 9.198], [0.468, 7.853, 12.885], [3.505, 6.191, 10.635], [9.749, 0.4, 6.763], [2.838, 5.842, 6.418], [0.909, 3.738, 9.567], [7.944, 8.152, 12.702], [8.422, 9.408, 11.782], [6.639, 9.308, 8.012], [1.596, 1.596, 6.072], [2.232, 4.688, 14.488], [2.412, 4.269, 6.133], [4.574, 10.033, 12.535], [4.857, 1.956, 11.27], [9.667, 7.594, 5.769], [8.064, 9.692, 5.254], [2.414, 6.448, 9.527], [0.899, 9.18, 9.014], [7.376, 5.182, 8.264], [8.352, 6.1, 9.086], [6.503, 3.922, 13.51], [4.465, 1.747, 13.955], [4.124, 6.597, 21.872], [3.794, 8.346, 23.682], [2.646, 10.097, 23.257], [6.603, 4.847, 23.636], [4.087, 0.348, 16.451], [9.048, 8.35, 23.68], [6.646, 10.1, 21.677], [0.695, 5.119, 14.834], [-0.018, 1.347, 22.15], [2.141, 6.088, 17.386], [5.239, 4.846, 22.158], [0.046, 8.175, 20.053], [2.649, 3.096, 23.254], [1.351, 4.852, 23.633], [2.862, 3.876, 15.754], [6.652, 6.591, 21.675], [5.034, 3.006, 17.629], [6.751, 10.198, 19.614], [4.122, 3.097, 21.864], [4.12, 10.1, 21.872], [9.373, 6.6, 21.867], [1.35, 1.347, 23.623], [9.047, 4.852, 23.683], [9.838, 10.061, 19.38], [5.241, 8.463, 19.864], [7.902, 6.597, 23.26], [5.237, 1.349, 22.161], [9.045, 1.343, 23.678], [7.9, 3.098, 23.265], [4.92, 5.691, 17.326], [1.396, 3.101, 21.67], [0.95, 3.107, 19.377], [9.068, 7.933, 16.613], [6.652, 3.097, 21.678], [5.421, 1.293, 19.966], [9.372, 3.101, 21.874], [0.281, 1.288, 19.951], [5.566, 9.341, 16.378], [9.366, 10.097, 21.862], [6.606, 8.347, 23.628], [9.757, 6.346, 13.913], [1.396, 10.094, 21.669], [1.401, 6.596, 21.67], [9.617, 3.916, 16.018], [1.353, 6.407, 19.18], [3.791, 1.351, 23.682], [5.628, 6.442, 18.98], [2.649, 6.596, 23.258], [2.503, 2.408, 18.216], [4.208, 1.255, 18.225], [3.399, 4.358, 17.65], [5.154, 4.891, 19.972], [-0.176, 5.068, 20.04], [8.278, 0.832, 19.468], [-0.013, 4.851, 22.155], [8.264, 1.91, 13.564], [1.353, 8.349, 23.627], [7.443, 5.708, 18.87], [9.926, 6.814, 18.054], [7.9, 10.096, 23.259], [6.603, 1.351, 23.637], [8.879, 6.724, 19.76], [4.248, 8.279, 17.553], [3.793, 4.843, 23.677], [-0.014, 8.35, 22.152], [5.235, 8.348, 22.158], [8.068, 8.594, 19.59], [7.763, 3.482, 16.211], [2.338, 4.638, 19.421], [9.778, 9.607, 17.498], [-0.105, 3.532, 17.772], [2.865, 7.581, 19.623], [-0.118, 2.201, 15.121], [6.737, 3.234, 19.281], [4.667, 8.353, 14.682], [9.771, 6.895, 10.272], [2.708, 7.584, 15.823], [2.401, 1.332, 15.151], [8.906, 5.958, 15.718], [7.047, 7.982, 16.795], [5.32, 4.2, 11.138], [2.084, 9.399, 14.324], [3.028, 7.856, 12.41], [6.486, 5.547, 15.464], [6.267, 2.031, 15.179], [6.32, 8.178, 12.716], [6.174, 0.139, 17.759], [9.107, 4.417, 13.524]]}, "run_times": ["melt and quench of 2 cells with the learned potential PET-MAD, 64 runs (160 atoms): 1,929 to 5,325 s each on 4 vCPUs (AMD EPYC, Intel Xeon).", "r²SCAN relaxation, 127 runs (160 atoms): 106 to 887 s each on 16 vCPUs (AMD EPYC, Intel Xeon).", "HSE06 single point, 4 runs (160 atoms): 398 to 723 s each on 16 vCPUs (AMD EPYC, Intel Xeon)."]}